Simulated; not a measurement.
{"formula": "MgTi2O4", "space_group": "I4_1/a", "property": "vacancy", "of": {"defect": "Mg vacancy", "charge": 0}, "method": {"name": "r²SCAN+U (U = 1.4 eV on Ti) supercell, relaxed in a fixed cell", "program": "dft", "known_error": ""}, "notes": ["Those differ slightly, which adds to the error of any difference between the runs, and can by itself fail a check.", "Only the neutral defect was calculated, though in a crystal with a gap a charged one may cost less.", "The remaining notes are on the crystal's structure and ground state.", "r²SCAN+U can choose the wrong magnetic order, or give one to a crystal that really has none.", "A U can give moments to a compound with one d electron that really has none, as it does the metal SrVO₃, and VO₂, whose ions really pair.", "With a U, an order of the d orbitals can distort a crystal far more than it really does."], "values": {"formation_energy_with_its_atom_put_in_its_element_eV": null, "element_as": null, "change_of_net_moment_muB": null}, "structure": {"origin_choice": 2, "cell": {"a": 6.039, "c": 8.625}, "sites": [["Mg", "4a", 0, 0.25, 0.125], ["Ti", "8d", 0, 0, 0.5], ["O", "16f", 0.0117, 0.0211, 0.7442]], "relaxed_in": "r²SCAN+U (U = 1.4 eV on Ti)", "starting_structure": "a calculated one from the Materials Project"}, "ground_state": {"method": "r²SCAN+U", "program": "dft", "energy_above_hull_meV_per_atom": 0, "magnetic_order": "antiferromagnetic"}, "notes_on_the_results": {"notes": ["Its energy isn't settled. It changes the moments of atoms over 5.4 Å away by up to 1.3 μB, so the supercell has left the crystal's magnetic state. It changes how the orbitals are filled over 5.4 Å away, so the supercell has left the crystal's state. In a supercell of 112 atoms that repeats every 12.1 Å, the calculation gave 2.94 eV for the vacancy on Mg, against hcp Mg (space group P6_3/mmc). The cell's net moment changed by 2.00 μB. A lone vacancy's energy in this crystal may be very different, so nothing here counts as a value. A learned potential (PET-OMat) finds the crystal itself ready to distort, which may be its own error, so DFT started from the undistorted crystal. There was no general search for other minima, and one may be lower. Two further starting structures for DFT, on one of the sites, had a new bond between two of the vacancy's anions. Those gave no clearly lower form.", "The remaining notes are on the crystal's structure and ground state.", "The crystal's relaxation began in space group Fd-3m with 14 atoms in the primitive cell, and didn't keep that symmetry."]}, "run_times": {"this_property": ["The learned potential PET-OMat, relaxations of a supercell with a vacancy (111 atoms, 2 defect positions): 89 s on 16 vCPUs (Intel Xeon).", "r²SCAN+U relaxation in a fixed cell, 11 runs (12 k-points, spin-polarised): from 10 min (112 atoms, 6 steps) to 42 min (111 atoms, 35 steps) on 16 vCPUs (AMD EPYC), summing to 4.2 h.", "r²SCAN+U single point, 6 runs (spin-polarised): from 16 s (28 atoms, 48 k-points) to 4.9 min (111 atoms, 3×3×3 k-mesh) on 16 vCPUs (AMD EPYC), summing to 18 min.", "r²SCAN+U relaxation in a fixed cell, with its SCF unconverged, 3 runs (111 atoms, 12 k-points, spin-polarised): from 35 min to 2.0 h (3 steps) on 16 vCPUs (AMD EPYC), summing to 3.7 h.", "r²SCAN+U relaxation in a fixed cell, unfinished, 2 runs (111 atoms, 12 k-points, spin-polarised): 5.0 h each on 32 vCPUs (AMD EPYC).", "r²SCAN+U relaxation in a fixed cell (111 atoms, 12 k-points, spin-polarised, 10 steps): 2.5 h on 16 vCPUs (AMD EPYC).", "r²SCAN+U single point, 2 runs (111 atoms, 3×3×3 k-mesh, spin-polarised): 5.3 to 5.7 min each on 16 vCPUs (AMD EPYC).", "Together these used 495 vCPU-hours.", "Its runs, timed or not, include those on the perfect crystal, but not any shared ones behind its element's energy."]}}